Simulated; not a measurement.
{"formula": "MoMn3Pd12", "space_group": "P4/mmm", "property": "plasma frequency and Fermi velocity", "method": {"name": "r²SCAN", "program": "The DFT code and BoltzTraP2 26.3.1", "known_error": "In our tests on 28 metals, its plasma frequencies missed the measured ones by 13% in the median and were mostly too high, most of all in the magnets Fe and FeSn, at 1.7 and 2.6 times the measured."}, "notes": ["BoltzTraP2 interpolated the bands from 588 irreducible k-points. The sums over the Fermi surface are at 300 K, without spin–orbit coupling. The plasma frequency is Drude's, unscreened. All electrons are taken to have one mean free path λ, which isn't calculated. Correlations that make electrons heavier are left out.", "These are the figures of the magnetic order that is given, and can change much with that order.", "The remaining notes are on the crystal's structure and ground state.", "r²SCAN can give a metal moments that are too large, or that the real one lacks, and can choose the wrong order."], "caution": "The crystal's structure or ground state is in some doubt; see the notes after the results.", "structure": {"cell": {"a": 3.896, "c": 15.662}, "sites": [["Mo", "1a", 0, 0, 0], ["Mn", "1b", 0, 0, 0.5], ["Mn", "2g", 0, 0, 0.2534], ["Pd", "1c", 0.5, 0.5, 0], ["Pd", "1d", 0.5, 0.5, 0.5], ["Pd", "2h", 0.5, 0.5, 0.2485], ["Pd", "4i", 0, 0.5, 0.1215], ["Pd", "4i", 0, 0.5, 0.3752]], "relaxed_in": "r²SCAN", "starting_structure": "a calculated one from the Alexandria database"}, "values": {"plasma_frequency_eV": 3.09, "rms_fermi_velocity_1e5_m_per_s": 2.95, "resistivity_times_mean_free_path_1e-16_ohm_m2": 17.9, "lowest_plasma_frequency_eV": 2.3, "highest_plasma_frequency_eV": 3.41, "resistivity_times_mean_free_path_along_best_axis_1e-16_ohm_m2": 15.1, "resistivity_times_mean_free_path_along_worst_axis_1e-16_ohm_m2": 27.8, "spin_polarisation_of_current_percent": -15}, "ground_state": {"method": "r²SCAN", "program": "dft", "energy_above_hull_meV_per_atom": 8, "magnetic_order": "ferromagnetic", "kind_of_order_is_decided_in_this_method": false}, "notes_on_the_results": {"notes": ["The plasma frequency is 3.41 eV in the ab plane and 2.30 along c, with a root mean square of 3.09.", "The resistivity times λ is 15.1 × 10⁻¹⁶ Ω m² in the ab plane and 27.8 along c, with a harmonic mean of 17.9.", "The mean plasma frequency is 2.01 eV for the majority spin and 2.34 eV for the minority spin, which add in squares. In these sums the two spins have 0.26 and 0.37 states per eV and atom, with root-mean-square velocities of 3.00 and 2.92 × 10⁵ m/s. With one relaxation time, the current's spin polarisation is 15%, in favour of the minority spin.", "The remaining notes are on the crystal's structure and ground state.", "The magnetic order is undecided, since the lowest states are too close to rank with confidence."]}, "run_times": {"this_property": ["r²SCAN single point with band energies, 12 runs (16 atoms, 1,152 k-points, spin-polarised): from 54 s (bands at 98 k-points) to 2.0 min (bands at 225 k-points) on 16 vCPUs, summing to 17 min.", "BoltzTraP2, band interpolation and Boltzmann transport, 4 runs (16 atoms, 25 bands): from 4 s (44 irreducible k-points) to 8 s (588 irreducible k-points) on 4 vCPUs (Intel Xeon), summing to 24 s.", "Together these used 4.5 vCPU-hours."]}}